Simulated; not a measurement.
{"formula": "EuPuF6", "space_group": "R-3m", "property": "magnetic ordering temperature, exchange couplings and magnons", "method": {"name": "r²SCAN+U (U = 5.4 eV on Eu and 1 eV on Pu) linear response, with a classical Monte Carlo", "program": "The DFT code and UppASD 6.0.2", "known_error": "Our tests had too few crystals with such spins to give its error."}, "notes": ["In our tests on weakly coupled magnets, this response put near neighbours' couplings up to 4 meV too far in favour of the calculated order, which can be more than europium's whole coupling in a salt.", "The spins are turned slightly, with all the electrons free to relax, and the energy is mapped on E = −Σ J e·e over pairs of unit vectors, so a positive J favours parallel spins.", "The response is on a k-mesh of 512 points, with 92 empty bands and a smearing of 0.1 eV.", "The Curie–Weiss temperature is much rougher than an ordering temperature, and can have the wrong sign where couplings compete.", "The remaining notes are on the crystal's structure and ground state.", "r²SCAN can make the volume of a compound of divalent Eu 5% too small. It also binds trivalent Eu too weakly, by about 0.6 eV for each Eu atom beyond its usual error, in our test against measurement.", "An order of f orbitals can distort a crystal far more here than it really does.", "r²SCAN+U can choose the wrong magnetic order, or give one to a crystal that really has none."], "caution": "Some of these results are doubtful; see the notes after them.", "values": {"curie_temperature_K": null}, "structure": {"cell": {"a": 6.313, "c": 16.251}, "sites": [["Eu", "3a", 0, 0, 0], ["Pu", "3b", 0, 0, 0.5], ["F", "18h", 0.1614, 0.8386, 0.5844]], "relaxed_in": "r²SCAN+U (U = 1 eV on Pu)", "starting_structure": "a calculated one from the Alexandria database"}, "ground_state": {"method": "r²SCAN+U", "program": "dft", "energy_above_hull_meV_per_atom": 121, "magnetic_order": "ferromagnetic"}, "notes_on_the_results": {"notes": ["None of the figures below is given as a value, since its Eu has the moment of the trivalent ion, whose real orbital moment cancels its spin, so that the real crystal may lack the model's spins on Eu.", "Because of the f moments of Pu, none of the figures below is given as a value.", "An oxide or a halide without a gap is often a false metal, whose couplings can be far from the real crystal's.", "In this calculation it is a metal. Its spins are Eu 6.39 and Pu 4.60 μB, with what they induce around them. Spin–orbit coupling is left out, and the functional describes the f moments of Pu badly, so what follows may be far from the truth.", "The chief couplings in meV, each with the first atom's number of such neighbours: Eu–Pu +1.52 (6 at 4.54 Å); Pu–Pu +0.02 (6 at 9.08 Å).", "All of one atom's couplings add up to: Eu +9.20, Pu +9.22 meV. The model fades them out between 7 and 14 Å, and each sum is of the faded ones, though the chief couplings are given whole.", "In the model this order is stable against every small turn, so no spiral, canting or other order lies lower.", "In a classical Monte Carlo (UppASD) it orders at 26 K, against 36 K in mean field. The Curie–Weiss temperature is +34 K.", "Magnons, by UppASD's linear spin-wave theory without anisotropy: their band is 6.8 meV wide, and the stiffness D of ħω = Dq² is 12 meV Å². That is an exchange stiffness A of 0.28 pJ/m. The higher magnons would be broadened by the electrons' spin flips.", "The remaining notes are on the crystal's structure and ground state.", "The crystal's relaxation began in space group Fm-3m with 8 atoms in the primitive cell, and didn't keep that symmetry.", "The ground state's moments on plutonium are the spins alone, without the orbital moments that spin–orbit coupling brings. The real moments on plutonium, and their order, may be quite different, or they may vanish.", "Its Eu has a moment of about 6 μB, which marks it as trivalent, or nearly so. The real trivalent ion has no moment in its ground state, since its orbital moment, which is left out here, cancels its spin. r²SCAN+U also puts its one empty majority-spin 4f level at or just above the Fermi level, which closes any real gap or makes it far too narrow.", "r²SCAN puts europium's filled 4f states too high, which often closes a gap, and then makes its magnetic order unreliable. In that functional the crystal's electrons nearly fill whole bands, so the real one may well be a semiconductor.", "Spin–orbit coupling takes the ground state's density of states at the Fermi level from 1.02 to 0.24 per eV per atom. So large a change may come from a sharp peak, and is then unreliable."]}, "run_times": {"this_property": ["r²SCAN+U single point (8 atoms, 108 k-points, spin-polarised, light settings): 3.0 min on 4 vCPUs (Intel Xeon).", "r²SCAN+U single point with exchange couplings (8 atoms, 8×8×8 k-mesh, spin-polarised): 20 min on 16 vCPUs (Intel Xeon).", "UppASD, classical Heisenberg Monte Carlo temperature scan with the model's ground state and spin waves (2 spins and 116 couplings per cell, supercells of some thousands of spins): 19 s on 16 vCPUs (AMD EPYC).", "Together these used 5.6 vCPU-hours."]}}